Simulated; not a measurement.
{"formula": "LaRh6Ge3Si", "space_group": "P-6m2", "property": "relaxed structure and formation energy", "method": {"name": "r²SCAN", "program": "dft", "known_error": "On alloys and other crystals with few anions or none in our tests, it missed measured formation enthalpies by 0.05 eV per atom and volumes by 1.5% on average. Its competing phases and elements may have used any of our builds. Put on one zero, their energies agreed within 0.13 meV per atom in nine of ten, but about one magnetic run in fifty ended in another state."}, "notes": ["A learned potential took the relaxation's first steps, and DFT finished it. No distortion of lower symmetry was looked for, except any that an order of spins or orbitals brings, so the crystal may be unstable against one.", "The hull is built from a list of measured and predicted phases of these elements, in the same method. Most of those were relaxed by a learned potential and then loosely by DFT, which in a few left the potential's cell as it was.", "In our tests the cohesive energies of 22 transition metals missed by 0.4 eV per atom on average, and a compound carries its elements' errors in proportion.", "The states at the Fermi level are averaged over about 0.1 eV.", "A label such as Rh1 counts that element's sites, in the structure's order.", "The formation energy is relative to double hcp La, fcc Rh, diamond Ge and diamond Si.", "Our list of phases has no other structure of this formula, so none was compared."], "values": {"formation_energy_eV_per_atom": -0.873, "energy_above_hull_meV_per_atom": 0, "cohesive_energy_eV_per_atom": 5.68, "band_gap_eV": 0.0, "states_at_fermi_level_per_eV_per_atom": 0.35, "unenhanced_sommerfeld_coefficient_mJ_per_K2_per_mol_of_atoms": 0.82, "density_g_per_cm3": 9.79, "volume_Å3_per_atom": 15.46, "magnetic_order": "none", "dimensions_of_bonding": 3, "is_polar": false, "nearest_neighbours_Å": {"Rh–Si": 2.43, "Rh–Ge": 2.5, "La–Ge": 3.14}, "neighbours": {"La": "6 Ge at 3.14 Å, 12 Rh (6 at 3.18 and 6 at 3.59 Å) and 2 La at 3.86 Å", "Rh1": "1 Si at 2.43 Å, 4 Ge at 2.55 Å, 6 Rh (4 at 2.88 and 2 at 2.92 Å) and 2 La at 3.59 Å", "Rh2": "2 Ge at 2.50 Å, 2 Si at 2.50 Å, 6 Rh (2 at 2.76 and 4 at 2.88 Å) and 2 La at 3.18 Å", "Ge": "6 Rh (2 at 2.50 and 4 at 2.55 Å), 2 Ge at 2.85 Å and 2 La at 3.14 Å", "Si": "9 Rh (3 at 2.43 and 6 at 2.50 Å) [tricapped trigonal prism]"}, "shortest_distances_of_other_pairs_Å": {"Si–Si": 3.86}, "lowest_mixture_of_other_formulas": [{"formula": "LaRh6Ge4", "space_group": "P-6m2", "share_of_atoms": 0.75, "formation_energy_eV_per_atom": -0.785, "structure_is_from": "the Materials Project"}, {"formula": "LaRh6Si4", "space_group": "P-6m2", "share_of_atoms": 0.25, "formation_energy_eV_per_atom": -1.026, "structure_is_by_analogy": true}], "energy_above_that_mixture_meV_per_atom": -27}, "structure": {"cell": {"a": 7.134, "c": 3.858}, "sites": [["La", "1a", 0, 0, 0], ["Rh", "3j", 0.5301, 0.4699, 0], ["Rh", "3k", 0.2041, 0.7959, 0.5], ["Ge", "3k", 0.7999, 0.2001, 0.5], ["Si", "1c", "1/3", "2/3", 0]], "relaxed_in": "r²SCAN", "before_relaxation": {"source": "a calculated one from the Open Quantum Materials Database", "space_group": "P-6m2", "cell": {"a": 7.197, "c": 3.885}, "sites": [["La", "1a", 0, 0, 0], ["Rh", "3j", 0.5299, 0.4701, 0], ["Rh", "3k", 0.2037, 0.7963, 0.5], ["Ge", "3k", 0.8002, 0.1998, 0.5], ["Si", "1c", "1/3", "2/3", 0]]}}, "notes_on_the_results": {"notes": ["The relaxed crystal is itself among the listed phases, one from OQMD.", "No lower state came from starting with parallel spins."]}, "run_times": {"relaxation_and_ground_state": ["The learned potential PET-MAD, first guess at the structure, which DFT may not use (11 atoms): 14 s on 4 vCPUs (AMD EPYC).", "r²SCAN single point, 5 runs (11 atoms): from 12 s (225 k-points, light settings) to 27 s (637 k-points) on 4 vCPUs (AMD EPYC), summing to 1.8 min.", "r²SCAN relaxation (11 atoms, 270 k-points, 5 steps): 11 s on 16 vCPUs (AMD EPYC).", "r²SCAN single point with band energies (11 atoms, 360 k-points, bands at 128 k-points): 15 s on 16 vCPUs (AMD EPYC).", "Together these used 15 vCPU-minutes."]}}